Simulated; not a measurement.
{"formula": "Ir", "space_group": "P6_3/mmc", "property": "orbital make-up of the electronic states", "method": {"name": "r²SCAN, with Löwdin's projections of the states", "program": "our DFT code", "known_error": "In our tests on 61 crystals, our DFT code and VASP agreed within 0.05 eV on a centre and 1 point on a share nine times in ten, but another choice of orbitals often changes a share by 10 to 60% of itself, and typically moves a centre by 0.1 eV, or by 0.3 for an early metal's d and 0.7 for a metal's p."}, "notes": ["Our DFT code projects the states on free atoms' orbitals, made orthogonal by Löwdin's method, and our own script averages over energy, so counts and shares are approximate.", "A shell's centre is the mean energy of the middle 80% of its filled states, over all its element's atoms, and its marks are the means around their 10% and 90% points. Its count includes its share of the bonds, so a formally empty shell has one too.", "Energies are from the Fermi level, and states are counted down to −12 eV. A shell may have gaps between its marks, so its centre is a mean and needn't be a level. Weight in a distant band can pull a mark far out, and the centre too.", "Densities of states are of both spins, and are converged to about 5%, except beside narrow peaks and in dips. Those at the Fermi level are averaged over about 0.1 eV, so beside a steep edge they take in its tail.", "The rest of the states lies in shells that aren't named, such as most elements' outer s, or in no orbital, as between the atoms. Most metals' empty p shells aren't projected on, so their neighbours' counts and shares take in part of that weight.", "These states are calculated without spin–orbit coupling, which would split Ir 5d."], "caution": "The crystal's structure or ground state is in some doubt; see the notes after the results.", "values": {"filled_shells": {"Ir 5d": {"electrons_per_atom": 7.8, "centre_eV": -4.05, "lower_mark_eV": -7.1, "upper_mark_eV": -0.9}}, "states_at_the_fermi_level_per_eV_per_atom": 0.94, "mean_states_per_eV_per_atom_in_ranges_from_the_fermi_level": {"−1.5 to 0 eV": 0.9, "−0.3 to 0 eV": 0.93, "0 to 0.3 eV": 1.0, "0 to 1.5 eV": 1.11}, "shares_at_the_fermi_level_percent": {"Ir 5d": 96, "the rest": 4}, "states_at_the_fermi_level_per_eV_per_atom_of_its_element": {"Ir 5d": 0.9}}, "structure": {"cell": {"a": 2.721, "c": 8.878}, "sites": [["Ir", "2a", 0, 0, 0], ["Ir", "2c", "1/3", "2/3", 0.25]], "relaxed_in": "r²SCAN", "starting_structure": "a calculated one from the Open Quantum Materials Database"}, "ground_state": {"method": "r²SCAN", "program": "our DFT code", "energy_above_hull_meV_per_atom": 40, "magnetic_order": "none"}, "notes_on_the_results": {"notes": ["Within 1.5 eV of the Fermi level the density of states, per eV and atom and averaged over about 0.1 eV, is highest (1.52) at +0.85 eV. It stays above half of that from −2.23 to +1.28 eV, which reaches beyond those 1.5 eV. Within 1.5 eV of the Fermi level it is lowest (0.30) at the upper end of that range.", "The remaining notes are on the crystal's structure and ground state.", "Another structure of this formula, a measured one (COD 9008470) in space group Fm-3m, lies 40 meV per atom below the crystal."]}, "run_times": {"this_property": ["Our DFT code, r²SCAN single point with density of states (4 atoms, 900 k-points, 6,272-point k-mesh for the density of states): 15 s on 4 vCPUs (AMD EPYC)."]}}